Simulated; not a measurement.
{"subject": "Diffusion of Ru in place of Ni, with one Ni vacancy, along the (101) twin boundary of NiSi (MnP type)", "series": ["Vacancies, alone or with a guest, diffusing along the (101) twin boundary of NiSi (MnP type), in which the moving element changes", "Diffusion of Ru in place of Ni, with one Ni vacancy, along grain boundaries of NiSi (MnP type), in which the boundary changes"], "method": "Plane-wave PAW r²SCAN, at a cutoff of 480 eV, with no spin–orbit coupling, zero-point energy, tunnelling or entropy. The periodic cell has 224 sites and one defect, 10.1 Å from its images. Its size is fixed, as are the atoms at its second boundary, 13.3 Å away. The perfect crystal's cell has 96 sites, and meshes that are about as dense. A learned potential proposed the defect's forms and the hops between them, some of several atoms at once, within about 4.5 Å of the boundary. An optimiser of ours then relaxed on r²SCAN's forces the forms that might be lowest, and the forms and saddles of the lowest routes, aiming at 0.03 eV/Å, on 4 k-points and with a Gaussian smearing of 0.25 eV. Those runs had no spin. It passed by those of the host's hops that the potential, corrected by the case's DFT results, put about 0.3 eV or more under their route's top. For some lesser hop it found only a path that stays under the route's top, and no saddle. Hops in which atoms pass from site to site in a ring round the cell, or that take an antisite about half its width from the rest of the defect, were left out. Each relaxed hop was traced from end to end, in steps that move no atom by more than about 1 Å, so a short one may have no points but its ends and its top. No frequencies were calculated. Each energy is a single point on 21 k-points, with a search for lower electronic states, extrapolated from a smearing of 0.15 eV. There the program solves a few k-points and interpolates to the rest, and the search's trials take a coarser mesh. The other methods are such single points on r²SCAN's deciding structures, on 21 k-points, scaled to their own volume of NiSi: PBEsol (360 eV, lengths × 0.9978) and RPBE (360 eV, lengths × 1.0162). Lengths, charges and moments are r²SCAN's. A route is a chain of hops that carries Ru on without end, at least partly along the named direction, and its migration barrier is its highest point over that defect's lowest form. A guest and its vacancy or extra atom travel together, within about half the cell's width, so routes on which they part are left out. Of the host's atoms only Ni was sent from site to site, so forms and routes with antisites weren't sought, though any that turned up count. They could raise or lower the barrier. Each migration barrier counts from the lowest state in its own cell, so where the boundary binds the mover it can have a higher one than the crystal and still carry more.", "known_errors": "In random cases without a gap, a second search, twice as hard and on another potential, changed the easiest direction's value by 0.03 eV on average (2% of the mean value), and by over 0.1 eV in 4 of 32, and the other direction's by 0.02 eV on average (1% of the mean value), and by over 0.1 eV in 3 of 32. In tests, mostly of metals' grain boundaries, a new search in a cell of about twice the area changed the easiest direction's value by 0.15 eV on average (8% of the mean value), and by over 0.1 eV in 7 of 12, and the other direction's by 0.13 eV on average (6% of the mean value), and by over 0.1 eV in 3 of 11. One ordered boundary or interface at 0 K isn't a real one, which is more disordered and has many routes. ", "lab_check": "Too few measurements could be compared to pass or fail our migration barriers in conducting compounds. The mean error of r²SCAN was 1.56 eV for 3 loosely measured activation energies of guests in films of TiN (205% of their size, with all of ours too high). Such measurements disagree widely, and a film may have open gaps between its grains.", "clean_boundary": {"method": "r²SCAN", "crystal": "MnP type", "disorientation_deg": 85.01, "energy_J_m2": 0.573, "excess_volume_A": 0.15, "roomiest_hole_radius_A": 2.06, "roomiest_hole_radius_in_the_bulk_A": 1.93, "repeat_in_coincidence_cells": 2, "found_by": "A search of 978 trials on interatomic potentials, ranked by the learned PET-MAD, varied the grains' slide, the boundary's number of atoms and its repeat, at the crystal's composition. r²SCAN relaxed the lowest candidates, and this is the lowest of those that ended soundly, or the simplest that ties with it."}, "doubts": ["At the boundary a lone Ni vacancy's lowest route passes through antisites in r²SCAN. Those weren't sought systematically beside the guest, so the guest's barrier may be too high, and its values don't compare with that vacancy's."], "in_the_perfect_crystal": [{"defect": "Ru in place of Ni, with one Ni vacancy", "searched": {"PET-MAD": {"starts": 44, "forms": 29, "paths": 62}, "r²SCAN": {"forms": 12, "paths": 2, "further_tops_looked_at": 3}}, "forms": [{"form": "A", "Ru": {"neighbours_A": {"Si": [2.31, 2.34, 2.37, 2.37, 2.39, 2.44], "Ni": [2.67, 2.7, 2.72, 2.79]}, "next_atom_beyond_those_A": 3.48, "Voronoi_volume_A3": 12.0, "from_the_nearest_Ni_site_A": 0.06, "Bader_charge_e": -1.1}, "emptiest_Ni_site_before_it_was_emptied": {"neighbours_A": {"Si": [2.26, 2.31, 2.31, 2.36, 2.39, 2.39], "Ni": [2.64, 2.64, 2.69, 2.69]}, "next_atom_beyond_those_A": 3.34, "Voronoi_volume_A3": 11.5}, "nearest_atom_to_that_site_now_A": 2.11, "Ru_to_that_A": 3.28, "over_the_lowest_form_eV": {"r²SCAN": 0.0}}, {"form": "B", "Ru": {"neighbours_A": {"Si": [2.31, 2.34, 2.35, 2.4, 2.42, 2.42], "Ni": [2.7, 2.7, 2.75, 2.75]}, "next_atom_beyond_those_A": 3.34, "Voronoi_volume_A3": 12.1, "from_the_nearest_Ni_site_A": 0.02, "Bader_charge_e": -1.08}, "emptiest_Ni_site_before_it_was_emptied": {"neighbours_A": {"Si": [2.26, 2.31, 2.31, 2.36, 2.39, 2.39], "Ni": [2.64, 2.64, 2.69, 2.69]}, "next_atom_beyond_those_A": 3.34, "Voronoi_volume_A3": 11.5}, "nearest_atom_to_that_site_now_A": 2.08, "Ru_to_that_A": 5.7, "over_the_lowest_form_eV": {"r²SCAN": 0.06}}, {"form": "C", "Ru": {"neighbours_A": {"Si": [2.32, 2.33, 2.37, 2.38, 2.41, 2.43], "Ni": [2.69, 2.7, 2.74]}, "next_atom_beyond_those_A": 3.22, "Voronoi_volume_A3": 12.5, "from_the_nearest_Ni_site_A": 0.08, "Bader_charge_e": -1.08}, "emptiest_Ni_site_before_it_was_emptied": {"neighbours_A": {"Si": [2.26, 2.31, 2.31, 2.36, 2.39, 2.39], "Ni": [2.64, 2.64, 2.69, 2.69]}, "next_atom_beyond_those_A": 3.34, "Voronoi_volume_A3": 11.5}, "nearest_atom_to_that_site_now_A": 2.15, "Ru_to_that_A": 2.61, "over_the_lowest_form_eV": {"r²SCAN": 0.15}}], "main_hops": [{"hop": 1, "between_forms": ["C", "C"], "atoms_that_move_A": [["Ru", 2.53]], "Ru_at_the_top": {"neighbours_A": {"Si": [2.2, 2.32, 2.34]}, "next_atom_beyond_those_A": 2.58, "Voronoi_volume_A3": 14.1, "Bader_charge_e": -0.91}, "top_over_its_two_ends_eV": {"r²SCAN": [2.86, 2.86]}, "top_over_the_lowest_form_eV": {"r²SCAN": 3.01}}], "lowest_route_in_any_direction": {"hops_in_a_repeat": 14, "repeat_A": 3.35, "highest_hop": 1, "migration_barrier_eV": {"r²SCAN": 3.01, "PBEsol": 2.81, "RPBE": 2.64}}}], "at_the_boundary": [{"defect": "Ru in place of Ni, with one Ni vacancy", "searched": {"PET-MAD": {"starts": 212, "forms": 329, "paths": 592}, "r²SCAN": {"forms": 75, "paths": 42, "further_tops_looked_at": 21}}, "forms": [{"form": "A", "Ru": {"height_A": 1.54, "neighbours_A": {"Si": [2.34, 2.38, 2.42, 2.44, 2.44, 2.52]}, "next_atom_beyond_those_A": 2.78, "Voronoi_volume_A3": 13.2, "from_the_nearest_Ni_site_A": 0.29, "Bader_charge_e": -0.94}, "emptiest_Ni_site_before_it_was_emptied": {"height_A": 0.34, "neighbours_A": {"Si": [2.26, 2.31, 2.32, 2.38, 2.42], "Ni": [2.54, 2.58, 2.65, 2.78, 2.82]}, "next_atom_beyond_those_A": 3.23, "Voronoi_volume_A3": 12.2}, "nearest_atom_to_that_site_now_A": 2.01, "Ru_to_that_A": 3.48, "over_the_lowest_form_eV": {"r²SCAN": 0.0}}, {"form": "B", "Ru": {"height_A": 1.54, "neighbours_A": {"Si": [2.34, 2.38, 2.42, 2.44, 2.44, 2.51]}, "next_atom_beyond_those_A": 2.78, "Voronoi_volume_A3": 13.2, "from_the_nearest_Ni_site_A": 0.39, "Bader_charge_e": -0.95}, "emptiest_Ni_site_before_it_was_emptied": {"height_A": 0.34, "neighbours_A": {"Si": [2.26, 2.31, 2.32, 2.38, 2.42], "Ni": [2.54, 2.58, 2.65, 2.78, 2.82]}, "next_atom_beyond_those_A": 3.23, "Voronoi_volume_A3": 12.2}, "nearest_atom_to_that_site_now_A": 1.66, "Ru_to_that_A": 3.23, "host_atoms_well_off_their_sites": 3, "over_the_lowest_form_eV": {"r²SCAN": 0.01}}, {"form": "C", "Ru": {"height_A": 0.32, "neighbours_A": {"Si": [2.31, 2.41, 2.44, 2.47, 2.47, 2.53], "Ni": [2.58, 2.64, 2.72, 2.83, 2.93]}, "next_atom_beyond_those_A": 3.45, "Voronoi_volume_A3": 12.5, "from_the_nearest_Ni_site_A": 0.44, "Bader_charge_e": -0.78}, "emptiest_Ni_site_before_it_was_emptied": {"height_A": 0.34, "neighbours_A": {"Si": [2.26, 2.31, 2.32, 2.38, 2.42], "Ni": [2.54, 2.58, 2.65, 2.78, 2.82]}, "next_atom_beyond_those_A": 3.23, "Voronoi_volume_A3": 12.2}, "nearest_atom_to_that_site_now_A": 1.6, "Ru_to_that_A": 3.84, "host_atoms_well_off_their_sites": 2, "over_the_lowest_form_eV": {"r²SCAN": 0.34}}, {"form": "D", "Ru": {"height_A": 0.33, "neighbours_A": {"Si": [2.34, 2.36, 2.43, 2.46, 2.51, 2.95], "Ni": [2.65, 2.66, 2.74, 2.78, 2.9]}, "next_atom_beyond_those_A": 3.38, "Voronoi_volume_A3": 13.2, "from_the_nearest_Ni_site_A": 0.09, "Bader_charge_e": -0.68}, "emptiest_Ni_site_before_it_was_emptied": {"height_A": 0.34, "neighbours_A": {"Si": [2.26, 2.31, 2.32, 2.38, 2.42], "Ni": [2.54, 2.58, 2.65, 2.78, 2.82]}, "next_atom_beyond_those_A": 3.23, "Voronoi_volume_A3": 12.2}, "nearest_atom_to_that_site_now_A": 2.03, "Ru_to_that_A": 3.82, "over_the_lowest_form_eV": {"r²SCAN": 0.39}}, {"form": "E", "Ru": {"height_A": 0.23, "neighbours_A": {"Si": [2.33, 2.35, 2.37, 2.37, 2.46], "Ni": [2.65, 2.71, 2.72]}, "next_atom_beyond_those_A": 2.93, "Voronoi_volume_A3": 13.6, "from_the_nearest_Ni_site_A": 0.26, "Bader_charge_e": -0.84}, "emptiest_Ni_site_before_it_was_emptied": {"height_A": 0.34, "neighbours_A": {"Si": [2.26, 2.31, 2.32, 2.38, 2.42], "Ni": [2.54, 2.58, 2.65, 2.78, 2.82]}, "next_atom_beyond_those_A": 3.23, "Voronoi_volume_A3": 12.2}, "nearest_atom_to_that_site_now_A": 2.01, "Ru_to_that_A": 2.72, "over_the_lowest_form_eV": {"r²SCAN": 0.42}}, {"form": "F", "Ru": {"height_A": 0.1, "neighbours_A": {"Si": [2.4, 2.4, 2.4, 2.57, 2.89, 2.9], "Ni": [2.65, 2.74, 2.91, 2.91]}, "next_atom_beyond_those_A": 3.15, "Voronoi_volume_A3": 15.4, "from_the_nearest_Ni_site_A": 1.51, "Bader_charge_e": -0.39}, "emptiest_Ni_site_before_it_was_emptied": {"height_A": 0.34, "neighbours_A": {"Si": [2.26, 2.31, 2.32, 2.38, 2.42], "Ni": [2.54, 2.58, 2.65, 2.78, 2.82]}, "next_atom_beyond_those_A": 3.23, "Voronoi_volume_A3": 12.2}, "nearest_atom_to_that_site_now_A": 1.52, "Ru_to_that_A": 1.52, "over_the_lowest_form_eV": {"r²SCAN": 0.46}}, {"form": "G", "Ru": {"height_A": 0.26, "neighbours_A": {"Si": [2.35, 2.36, 2.38, 2.41, 2.47, 2.51], "Ni": [2.63, 2.76, 2.79, 2.86]}, "next_atom_beyond_those_A": 3.33, "Voronoi_volume_A3": 12.6, "from_the_nearest_Ni_site_A": 0.13, "Bader_charge_e": -0.92}, "emptiest_Ni_site_before_it_was_emptied": {"height_A": 1.7, "neighbours_A": {"Si": [2.25, 2.3, 2.32, 2.34, 2.35, 2.36], "Ni": [2.58, 2.65, 2.66]}, "next_atom_beyond_those_A": 3.09, "Voronoi_volume_A3": 11.7}, "nearest_atom_to_that_site_now_A": 1.71, "Ru_to_that_A": 2.46, "over_the_lowest_form_eV": {"r²SCAN": 0.51}}, {"form": "H", "Ru": {"height_A": 1.55, "neighbours_A": {"Si": [2.34, 2.36, 2.37, 2.39, 2.41, 2.45, 2.65], "Ni": [2.68, 2.85, 3.01]}, "next_atom_beyond_those_A": 3.74, "Voronoi_volume_A3": 12.6, "from_the_nearest_Ni_site_A": 0.19, "Bader_charge_e": -1.15}, "emptiest_Ni_site_before_it_was_emptied": {"height_A": 0.34, "neighbours_A": {"Si": [2.26, 2.31, 2.32, 2.38, 2.42], "Ni": [2.54, 2.58, 2.65, 2.78, 2.82]}, "next_atom_beyond_those_A": 3.23, "Voronoi_volume_A3": 12.2}, "nearest_atom_to_that_site_now_A": 1.46, "Ru_to_that_A": 2.51, "host_atoms_well_off_their_sites": 2, "over_the_lowest_form_eV": {"r²SCAN": 0.83}}, {"form": "I", "Ru": {"height_A": 0.21, "neighbours_A": {"Si": [2.3, 2.38, 2.38, 2.46, 2.83], "Ni": [2.5, 2.66, 2.72, 2.74, 2.75, 2.98, 3.0]}, "next_atom_beyond_those_A": 3.45, "Voronoi_volume_A3": 13.1, "from_the_nearest_Ni_site_A": 0.38, "Bader_charge_e": -0.62}, "emptiest_Ni_site_before_it_was_emptied": {"height_A": 1.78, "neighbours_A": {"Si": [2.29, 2.31, 2.32, 2.32, 2.37, 2.37]}, "next_atom_beyond_those_A": 2.63, "Voronoi_volume_A3": 11.8}, "nearest_atom_to_that_site_now_A": 2.01, "Ru_to_that_A": 3.6, "host_atoms_well_off_their_sites": 2, "over_the_lowest_form_eV": {"r²SCAN": 0.92}}, {"form": "J", "Ru": {"height_A": 0.28, "neighbours_A": {"Si": [2.34, 2.39, 2.4, 2.41, 2.51, 3.04], "Ni": [2.63, 2.64, 2.73, 2.76, 2.76]}, "next_atom_beyond_those_A": 3.51, "Voronoi_volume_A3": 13.0, "from_the_nearest_Ni_site_A": 1.97, "Bader_charge_e": -0.69}, "emptiest_Ni_site_before_it_was_emptied": {"height_A": 1.7, "neighbours_A": {"Si": [2.25, 2.3, 2.32, 2.34, 2.35, 2.36], "Ni": [2.58, 2.65, 2.66]}, "next_atom_beyond_those_A": 3.09, "Voronoi_volume_A3": 11.7}, "nearest_atom_to_that_site_now_A": 1.76, "Ru_to_that_A": 3.26, "host_atoms_well_off_their_sites": 2, "over_the_lowest_form_eV": {"r²SCAN": 1.14}}], "main_hops": [{"hop": 1, "between_forms": ["F", "E"], "atoms_that_move_A": [["Ru", 1.35], ["Si", 1.0]], "Ru_at_the_top": {"height_A": 0.05, "neighbours_A": {"Si": [2.31, 2.34, 2.51, 2.62, 2.94, 2.99], "Ni": [2.66, 2.78, 2.81, 2.81]}, "next_atom_beyond_those_A": 3.31, "Voronoi_volume_A3": 15.4, "Bader_charge_e": -0.55}, "top_over_its_two_ends_eV": {"r²SCAN": [0.58, 0.62]}, "top_over_the_lowest_form_eV": {"r²SCAN": 1.04}}, {"hop": 2, "between_forms": ["one that isn't listed", "one that isn't listed"], "atoms_that_move_A": [["Ni", 2.14]], "Ni_at_the_top": {"height_A": 1.72, "neighbours_A": {"Si": [2.28, 2.3, 2.42, 2.46], "Ni": [2.67, 2.68]}, "next_atom_beyond_those_A": 3.08, "Voronoi_volume_A3": 15.5, "Bader_charge_e": -0.16}, "top_over_the_lowest_form_eV": {"r²SCAN": 1.73}}, {"hop": 3, "between_forms": ["one that isn't listed", "one that isn't listed"], "atoms_that_move_A": [["Ni", 2.23], ["Ni", 1.37]], "Ni_at_the_top": {"height_A": 1.73, "neighbours_A": {"Si": [2.28, 2.3, 2.43, 2.45], "Ni": [2.65, 2.68]}, "next_atom_beyond_those_A": 3.07, "Voronoi_volume_A3": 15.6, "Bader_charge_e": -0.16}, "top_over_the_lowest_form_eV": {"r²SCAN": 1.74}}, {"hop": 4, "between_forms": ["one that isn't listed", "one that isn't listed"], "atoms_that_move_A": [["Ni", 2.77]], "Ni_at_the_top": {"height_A": 1.71, "neighbours_A": {"Si": [2.27, 2.28, 2.33, 2.33]}, "next_atom_beyond_those_A": 2.73, "Voronoi_volume_A3": 14.5, "Bader_charge_e": -0.27}, "top": "A saddle that converged only to 0.14 eV/Å.", "top_over_the_lowest_form_eV": {"r²SCAN": 1.79}}, {"hop": 5, "between_forms": ["I", "D"], "atoms_that_move_A": [["Ni", 2.77]], "Ni_at_the_top": {"height_A": 1.58, "neighbours_A": {"Si": [2.26, 2.29, 2.3, 2.36], "Ni": [2.48]}, "next_atom_beyond_those_A": 2.85, "Voronoi_volume_A3": 14.1, "Bader_charge_e": -0.3}, "top": "A saddle that converged only to 0.24 eV/Å.", "top_over_its_two_ends_eV": {"r²SCAN": [0.89, 1.43]}, "top_over_the_lowest_form_eV": {"r²SCAN": 1.82}}, {"hop": 6, "between_forms": ["one that isn't listed", "one that isn't listed"], "atoms_that_move_A": [["Ni", 2.73]], "Ni_at_the_top": {"height_A": 1.7, "neighbours_A": {"Si": [2.24, 2.27, 2.3, 2.32], "Ni": [2.52]}, "next_atom_beyond_those_A": 2.79, "Voronoi_volume_A3": 14.5, "Bader_charge_e": -0.38}, "top_over_the_lowest_form_eV": {"r²SCAN": 1.83}}, {"hop": 7, "between_forms": ["H", "J"], "atoms_that_move_A": [["Ru", 3.08], ["Si", 1.12], ["Si", 0.94], ["Si", 0.82]], "Ru_at_the_top": {"height_A": 0.83, "neighbours_A": {"Si": [2.37, 2.38, 2.38, 2.44, 2.48], "Ni": [2.69, 2.75, 2.83]}, "next_atom_beyond_those_A": 3.18, "Voronoi_volume_A3": 14.3, "Bader_charge_e": -0.74}, "top_over_its_two_ends_eV": {"r²SCAN": [1.08, 0.78]}, "top_over_the_lowest_form_eV": {"r²SCAN": 1.91}}, {"hop": 8, "between_forms": ["C", "G"], "atoms_that_move_A": [["Ni", 2.96], ["Ni", 1.61]], "Ni_at_the_top": {"height_A": 1.07, "neighbours_A": {"Si": [2.16, 2.17, 2.25]}, "next_atom_beyond_those_A": 2.55, "Voronoi_volume_A3": 13.6, "Bader_charge_e": -0.61}, "top_over_its_two_ends_eV": {"r²SCAN": [1.58, 1.41]}, "top_over_the_lowest_form_eV": {"r²SCAN": 1.91}}], "lowest_route_along_[010]": {"hops_in_a_repeat": 21, "repeat_A": {"[010]": 6.69, "[-101]": 0.0}, "highest_hop": 5, "migration_barrier_eV": {"r²SCAN": 1.82, "PBEsol": 1.75, "RPBE": 1.61}}, "lowest_route_along_[-101]": {"hops_in_a_repeat": 44, "repeat_A": {"[010]": 0.0, "[-101]": 7.56}, "highest_hop": 8, "migration_barrier_eV": {"r²SCAN": 1.91, "PBEsol": 1.82, "RPBE": 1.69}}}], "result": {"in the perfect crystal": {"migration_barrier_eV": {"r²SCAN": 3.01, "PBEsol": 2.81, "RPBE": 2.64}}, "along [010]": {"migration_barrier_eV": {"r²SCAN": 1.82, "PBEsol": 1.75, "RPBE": 1.61}}, "along [-101]": {"migration_barrier_eV": {"r²SCAN": 1.91, "PBEsol": 1.82, "RPBE": 1.69}}, "segregation_energy_eV_negative_if_bound": {"r²SCAN": -0.25, "PBEsol": -0.13, "RPBE": -0.13}, "easiest_top_over_the_lowest_state_in_the_perfect_crystal_eV": {"r²SCAN": 1.56, "PBEsol": 1.62, "RPBE": 1.48}, "easiest_direction_less_the_perfect_crystal_eV": {"r²SCAN": -1.19, "PBEsol": -1.06, "RPBE": -1.02}, "agreement": "The methods agree on the sign. In r²SCAN, PBEsol and RPBE the migration barrier is lower along the boundary. They span 0.17 eV, or 14% of the largest.", "with_the_segregation_energy_counted": {"about": "That difference plus the segregation energy is the change in the activation energy of the flux that this defect carries, while it's dilute and in equilibrium with the perfect crystal. A strongly bound one soon fills its sites, and then gains less. Another defect may carry more.", "easiest_direction_less_the_perfect_crystal_eV": {"r²SCAN": -1.44, "PBEsol": -1.19, "RPBE": -1.15}, "agreement": "The methods agree on the sign. In r²SCAN, PBEsol and RPBE that flux has a lower activation energy along the boundary. They span 0.29 eV, or 20% of the largest."}, "log10_rates": {"about": "The common logarithm of (kT/h) exp(−E/kT), per second, with that migration barrier as E. The prefactor is assumed, and entropies and correlation are left out, so it may be off by a few powers of ten. It's for a defect that is already there.", "at_100_C": {"easiest direction": {"r²SCAN": -11.7, "PBEsol": -10.7, "RPBE": -8.9, "spread": 2.8}, "perfect crystal": {"r²SCAN": -27.8, "PBEsol": -25.1, "RPBE": -22.8, "spread": 5.0}}, "at_400_C": {"easiest direction": {"r²SCAN": -0.5, "PBEsol": 0.0, "RPBE": 1.1, "spread": 1.6}, "perfect crystal": {"r²SCAN": -9.4, "PBEsol": -7.9, "RPBE": -6.6, "spread": 2.8}}}}, "structures": {"of": "Ru in place of Ni, with one Ni vacancy, at the boundary, relaxed in r²SCAN", "cell_A": [[6.6893, 7.5588, 0.0], [-6.6893, 7.5588, 0.0], [0.0, 0.0, 26.6576]], "boundary_at_z_A": 13.33, "symbols": "Si Si Si Si Si Si Si Si Si Si Si Si Si Si Si Si Ni Ni Ni Ni Ni Ni Ni Ni Ni Ni Ni Ni Ni Ni Ni Ni Ni Ni Ni Ni Ni Ni Ni Ni Si Si Si Si Si Si Si Si Si Si Si Si Si Si Si Si Si Si Si Si Si Si Si Si Si Si Si Si Si Si Si Si Si Si Si Si Si Si Si Si Si Si Si Si Si Si Si Si Si Si Si Si Si Si Si Si Si Si Si Si Si Si Si Si Si Si Si Si Si Si Si Si Si Si Si Si Si Si Si Si Si Si Si Si Si Si Si Si Si Si Si Si Si Si Si Si Ni Ni Ni Ni Ni Ni Ni Ni Ni Ni Ni Ni Ni Ni Ni Ni Ni Ni Ni Ni Ni Ni Ni Ni Ni Ni Ni Ni Ni Ni Ni Ni Ni Ni Ni Ni Ni Ni Ni Ni Ni Ni Ni Ni Ni Ni Ni Ni Ni Ni Ni Ni Ni Ni Ni Ni Ni Ni Ni Ni Ni Ni Ni Ni Ni Ni Ni Ni Ni Ni Ni Ni Ni Ni Ni Ni Ni Ni Ni Ni Ni Ni Ni Ni Ni Ni Ru", "lowest_form_A": [[2.51, 5.13, 0.21], [5.85, 4.46, 0.3], [0.84, 1.82, 1.82], [4.18, 1.82, 1.82], [0.84, 5.6, 24.84], [4.18, 5.6, 24.84], [5.85, 0.68, 26.36], [2.51, 1.35, 26.45], [2.51, 12.69, 0.21], [5.85, 12.02, 0.3], [0.84, 9.38, 1.82], [4.18, 9.38, 1.82], [0.84, 13.16, 24.84], [4.18, 13.16, 24.84], [5.85, 8.24, 26.36], [2.51, 8.91, 26.45], [0.57, 6.38, 0.34], [4.44, 6.38, 0.34], [0.96, 4.14, 1.7], [4.05, 4.14, 1.7], [2.51, 0.21, 1.78], [5.85, 0.26, 1.91], [5.85, 4.04, 24.75], [2.51, 3.99, 24.88], [0.96, 0.36, 24.96], [4.05, 0.36, 24.96], [4.44, 2.61, 26.31], [0.57, 2.6, 26.31], [0.57, 13.94, 0.34], [4.44, 13.94, 0.34], [0.96, 11.7, 1.7], [4.05, 11.7, 1.7], [2.51, 7.77, 1.78], [5.85, 7.82, 1.91], [5.85, 11.6, 24.75], [2.51, 11.55, 24.88], [0.96, 7.92, 24.96], [4.05, 7.92, 24.96], [4.44, 10.16, 26.31], [0.57, 10.16, 26.31], [0.83, 6.3, 2.59], [4.18, 6.3, 2.58], [5.85, 4.36, 3.19], [2.51, 4.4, 3.32], [2.51, 1.29, 3.83], [5.86, 1.29, 3.89], [4.19, 5.94, 5.68], [0.84, 5.93, 5.7], [4.19, 2.82, 6.29], [0.85, 2.85, 6.31], [5.86, 0.89, 7.02], [2.51, 0.91, 7.03], [5.84, 5.36, 7.64], [2.54, 5.37, 7.65], [0.86, 2.46, 9.46], [4.21, 2.46, 9.59], [4.19, 6.93, 10.02], [0.89, 6.93, 10.12], [5.85, 5.05, 10.79], [2.56, 4.99, 10.81], [5.9, 1.78, 11.49], [2.5, 1.93, 11.5], [0.81, 7.01, 13.02], [4.18, 6.08, 13.12], [4.25, 2.14, 13.84], [0.81, 3.16, 13.65], [2.52, 5.77, 15.19], [5.85, 5.8, 15.2], [2.48, 1.33, 15.94], [5.85, 1.28, 15.66], [0.81, 3.26, 16.53], [4.19, 3.21, 16.63], [4.17, 6.3, 17.17], [0.84, 6.31, 17.19], [2.52, 1.64, 18.99], [5.85, 1.64, 19.01], [2.5, 4.74, 19.63], [5.85, 4.73, 19.64], [0.83, 6.66, 20.36], [4.17, 6.65, 20.37], [0.84, 2.19, 20.96], [4.18, 2.19, 20.97], [5.85, 5.09, 22.78], [2.5, 5.09, 22.83], [2.51, 0.63, 23.34], [5.85, 0.59, 23.46], [0.83, 2.52, 24.07], [4.18, 2.53, 24.07], [0.83, 13.86, 2.58], [4.18, 13.86, 2.59], [5.86, 11.92, 3.2], [2.51, 11.95, 3.32], [2.51, 8.85, 3.83], [5.86, 8.86, 3.89], [4.18, 13.48, 5.68], [0.83, 13.5, 5.7], [4.18, 10.41, 6.31], [0.82, 10.4, 6.3], [5.86, 8.48, 7.03], [2.51, 8.48, 7.03], [5.87, 12.93, 7.66], [2.48, 12.94, 7.65], [0.82, 10.01, 9.46], [4.18, 10.03, 9.49], [4.17, 14.46, 10.0], [0.82, 14.52, 10.14], [5.87, 12.56, 10.7], [2.47, 12.56, 10.76], [5.84, 9.52, 11.5], [2.51, 9.52, 11.5], [0.85, 14.48, 13.04], [4.19, 13.83, 13.1], [4.2, 10.03, 13.52], [0.88, 10.75, 13.72], [2.5, 13.34, 15.16], [5.84, 13.42, 15.11], [2.51, 8.86, 15.91], [5.84, 8.86, 15.91], [0.83, 10.79, 16.5], [4.2, 10.75, 16.67], [4.17, 13.88, 17.13], [0.83, 13.86, 17.24], [2.48, 9.2, 18.98], [5.84, 9.2, 19.03], [2.5, 12.3, 19.62], [5.85, 12.29, 19.62], [0.83, 14.22, 20.36], [4.18, 14.21, 20.36], [0.83, 9.76, 20.95], [4.18, 9.74, 20.98], [5.85, 12.64, 22.77], [2.51, 12.65, 22.83], [2.5, 8.19, 23.34], [5.85, 8.15, 23.46], [0.83, 10.08, 24.07], [4.18, 10.09, 24.07], [0.84, 2.86, 4.03], [4.19, 2.85, 4.03], [2.51, 6.6, 4.14], [5.86, 6.57, 4.14], [4.18, 0.62, 5.45], [0.84, 0.64, 5.46], [5.85, 4.35, 5.5], [2.52, 4.35, 5.54], [4.19, 6.98, 7.79], [0.86, 6.95, 7.82], [5.83, 3.1, 7.88], [2.55, 3.1, 7.88], [0.9, 4.74, 9.19], [4.19, 4.72, 9.21], [5.87, 0.86, 9.27], [2.51, 0.89, 9.3], [0.83, 3.53, 11.43], [5.72, 7.21, 11.65], [2.66, 7.2, 11.65], [2.15, 5.01, 13.04], [6.22, 5.03, 13.05], [2.16, 1.2, 13.68], [5.75, 3.5, 15.04], [2.61, 3.46, 15.04], [4.18, 7.37, 15.08], [0.87, 7.37, 15.22], [5.86, 4.74, 17.37], [2.5, 4.73, 17.37], [4.23, 1.01, 17.43], [0.82, 1.04, 17.48], [2.5, 6.94, 18.79], [5.84, 6.94, 18.8], [0.83, 3.23, 18.84], [4.18, 3.23, 18.86], [2.51, 0.61, 21.11], [5.85, 0.6, 21.15], [0.84, 4.45, 21.19], [4.17, 4.45, 21.2], [5.85, 2.8, 22.52], [2.51, 2.84, 22.52], [0.82, 6.65, 22.63], [4.18, 6.65, 22.64], [0.83, 10.42, 4.03], [4.18, 10.42, 4.04], [2.5, 14.16, 4.14], [5.86, 14.12, 4.14], [4.18, 8.2, 5.46], [0.85, 8.19, 5.46], [5.86, 11.91, 5.51], [2.5, 11.9, 5.55], [4.18, 14.5, 7.77], [0.82, 14.52, 7.83], [5.87, 10.67, 7.87], [2.49, 10.67, 7.87], [0.81, 12.29, 9.21], [4.15, 12.27, 9.18], [5.86, 8.47, 9.3], [2.51, 8.46, 9.3], [0.77, 11.02, 11.49], [4.18, 11.13, 11.53], [5.77, 14.7, 11.55], [2.62, 14.75, 11.61], [2.26, 12.55, 12.99], [6.12, 12.57, 12.97], [6.13, 8.78, 13.68], [2.27, 8.8, 13.67], [5.7, 11.06, 15.03], [2.7, 11.03, 15.04], [4.1, 15.02, 15.07], [0.83, 14.91, 15.27], [5.84, 12.32, 17.34], [2.51, 12.3, 17.35], [4.18, 8.55, 17.48], [0.78, 8.6, 17.42], [2.52, 14.5, 18.78], [5.85, 14.5, 18.78], [0.82, 10.78, 18.82], [4.16, 10.79, 18.89], [2.5, 8.16, 21.11], [5.85, 8.16, 21.16], [0.84, 12.01, 21.2], [4.17, 12.01, 21.2], [5.85, 10.36, 22.52], [2.5, 10.4, 22.52], [0.83, 14.22, 22.63], [4.18, 14.21, 22.63], [4.3, 3.46, 11.79]], "top_of_the_easiest_route_A": [[2.51, 5.13, 0.21], [5.85, 4.46, 0.3], [0.84, 1.82, 1.82], [4.18, 1.82, 1.82], [0.84, 5.6, 24.84], [4.18, 5.6, 24.84], [5.85, 0.68, 26.36], [2.51, 1.35, 26.45], [2.51, 12.69, 0.21], [5.85, 12.02, 0.3], [0.84, 9.38, 1.82], [4.18, 9.38, 1.82], [0.84, 13.16, 24.84], [4.18, 13.16, 24.84], [5.85, 8.24, 26.36], [2.51, 8.91, 26.45], [0.57, 6.38, 0.34], [4.44, 6.38, 0.34], [0.96, 4.14, 1.7], [4.05, 4.14, 1.7], [2.51, 0.21, 1.78], [5.85, 0.26, 1.91], [5.85, 4.04, 24.75], [2.51, 3.99, 24.88], [0.96, 0.36, 24.96], [4.05, 0.36, 24.96], [4.44, 2.61, 26.31], [0.57, 2.6, 26.31], [0.57, 13.94, 0.34], [4.44, 13.94, 0.34], [0.96, 11.7, 1.7], [4.05, 11.7, 1.7], [2.51, 7.77, 1.78], [5.85, 7.82, 1.91], [5.85, 11.6, 24.75], [2.51, 11.55, 24.88], [0.96, 7.92, 24.96], [4.05, 7.92, 24.96], [4.44, 10.16, 26.31], [0.57, 10.16, 26.31], [0.83, 6.3, 2.58], [4.18, 6.31, 2.58], [5.85, 4.38, 3.19], [2.5, 4.42, 3.31], [2.5, 1.31, 3.82], [5.85, 1.32, 3.88], [4.18, 5.98, 5.67], [0.83, 5.99, 5.7], [4.17, 2.89, 6.28], [0.83, 2.89, 6.29], [5.86, 0.96, 7.01], [2.5, 0.97, 7.02], [5.83, 5.43, 7.62], [2.49, 5.44, 7.64], [0.85, 2.58, 9.47], [4.17, 2.53, 9.44], [4.16, 7.02, 9.98], [0.84, 7.06, 10.14], [5.8, 5.15, 10.75], [2.56, 5.18, 10.92], [5.82, 2.02, 11.46], [2.54, 2.02, 11.52], [0.8, 7.19, 12.84], [4.15, 7.13, 13.34], [4.22, 2.7, 13.47], [0.83, 2.82, 13.55], [1.6, 5.14, 13.87], [5.82, 5.69, 15.36], [2.51, 1.18, 15.93], [5.88, 1.16, 15.91], [0.85, 3.12, 16.58], [4.13, 3.12, 16.66], [4.13, 6.28, 17.1], [0.86, 6.19, 17.18], [2.52, 1.59, 19.02], [5.87, 1.56, 19.03], [2.52, 4.67, 19.62], [5.86, 4.68, 19.66], [0.84, 6.6, 20.36], [4.18, 6.6, 20.37], [0.84, 2.14, 20.98], [4.19, 2.13, 20.98], [5.85, 5.07, 22.77], [2.51, 5.07, 22.83], [2.51, 0.61, 23.34], [5.86, 0.58, 23.47], [0.83, 2.52, 24.07], [4.18, 2.52, 24.07], [0.83, 13.86, 2.58], [4.18, 13.87, 2.58], [5.85, 11.94, 3.19], [2.51, 11.97, 3.31], [2.51, 8.88, 3.82], [5.85, 8.87, 3.88], [4.18, 13.53, 5.68], [0.83, 13.54, 5.69], [4.19, 10.45, 6.29], [0.82, 10.45, 6.28], [5.85, 8.53, 7.03], [2.5, 8.54, 7.02], [5.87, 12.99, 7.65], [2.5, 13.0, 7.65], [0.8, 10.12, 9.44], [4.18, 10.11, 9.48], [4.15, 14.56, 9.98], [0.83, 14.6, 10.11], [5.87, 12.67, 10.75], [2.48, 12.66, 10.74], [5.86, 9.64, 11.51], [2.48, 9.68, 11.48], [0.8, 14.49, 12.98], [4.15, 13.9, 13.14], [4.16, 10.19, 13.53], [0.75, 10.73, 13.61], [2.52, 13.26, 15.18], [5.86, 13.24, 15.23], [2.53, 8.71, 15.9], [5.84, 8.72, 15.92], [0.83, 10.67, 16.56], [4.18, 10.66, 16.61], [4.18, 13.76, 17.2], [0.84, 13.78, 17.23], [2.5, 9.14, 19.02], [5.85, 9.13, 19.04], [2.51, 12.23, 19.63], [5.86, 12.23, 19.64], [0.83, 14.17, 20.36], [4.2, 14.17, 20.36], [0.84, 9.7, 20.98], [4.18, 9.7, 20.98], [5.86, 12.63, 22.77], [2.51, 12.63, 22.83], [2.51, 8.18, 23.35], [5.85, 8.14, 23.47], [0.83, 10.08, 24.07], [4.18, 10.08, 24.07], [0.83, 2.88, 4.02], [4.18, 2.88, 4.02], [2.5, 6.62, 4.13], [5.85, 6.59, 4.13], [4.16, 0.68, 5.45], [0.83, 0.68, 5.45], [5.85, 4.39, 5.49], [2.5, 4.39, 5.54], [4.17, 7.03, 7.76], [0.83, 7.02, 7.83], [5.84, 3.18, 7.84], [2.5, 3.18, 7.86], [0.89, 4.85, 9.25], [4.15, 4.81, 9.18], [5.85, 0.96, 9.27], [2.47, 0.98, 9.28], [0.9, 3.64, 11.46], [4.18, 3.61, 11.42], [5.7, 7.34, 11.58], [2.64, 7.4, 11.56], [3.62, 5.56, 14.91], [6.02, 1.22, 13.67], [2.4, 1.12, 13.68], [5.72, 3.36, 15.1], [2.55, 3.32, 15.03], [0.91, 7.19, 15.13], [5.88, 4.63, 17.42], [2.52, 4.66, 17.38], [4.2, 0.9, 17.48], [0.85, 0.94, 17.5], [2.52, 6.88, 18.78], [5.84, 6.87, 18.8], [0.83, 3.16, 18.86], [4.21, 3.15, 18.89], [2.51, 0.56, 21.12], [5.86, 0.56, 21.16], [0.86, 4.41, 21.2], [4.17, 4.4, 21.22], [5.86, 2.78, 22.52], [2.51, 2.81, 22.53], [0.84, 6.63, 22.63], [4.18, 6.63, 22.64], [0.83, 10.44, 4.01], [4.18, 10.44, 4.02], [2.5, 14.18, 4.13], [5.85, 14.14, 4.14], [4.17, 8.25, 5.45], [0.84, 8.25, 5.45], [5.86, 11.95, 5.5], [2.5, 11.95, 5.54], [4.18, 14.58, 7.76], [0.82, 14.58, 7.81], [5.86, 10.74, 7.87], [2.5, 10.74, 7.86], [0.8, 12.4, 9.18], [4.18, 12.35, 9.19], [5.87, 8.56, 9.3], [2.49, 8.58, 9.28], [0.77, 11.18, 11.42], [4.19, 11.22, 11.53], [5.66, 14.83, 11.6], [2.62, 14.82, 11.6], [2.23, 12.55, 13.0], [6.1, 12.54, 13.02], [5.97, 8.71, 13.66], [2.29, 8.79, 13.65], [5.79, 10.93, 15.04], [2.57, 10.94, 15.04], [4.21, 14.84, 15.18], [0.79, 14.81, 15.21], [5.86, 12.18, 17.37], [2.5, 12.19, 17.36], [4.18, 8.49, 17.47], [0.84, 8.47, 17.46], [2.52, 14.44, 18.8], [5.87, 14.42, 18.79], [0.84, 10.71, 18.86], [4.18, 10.72, 18.87], [2.51, 8.11, 21.12], [5.85, 8.12, 21.17], [0.84, 11.97, 21.21], [4.18, 11.96, 21.2], [5.86, 10.34, 22.52], [2.51, 10.38, 22.53], [0.83, 14.19, 22.64], [4.19, 14.19, 22.63], [5.9, 5.1, 13.11]]}, "run_times": ["search for forms and paths on the learned potential PET-MAD, 3 runs (223 atoms): 77 to 12,954 s each on 16 vCPUs (AMD EPYC, AMD EPYC 9755).", "r²SCAN relaxations of forms, paths and saddles in the DFT code, 38 runs (223 atoms): 11 to 336 s each on one H100.", "force constants on the learned potential PET-MAD, from which DFT's optimiser starts, 31 runs (223 atoms): 64 to 592 s each on 8 vCPUs (AMD EPYC, AMD EPYC 9755, Intel Xeon).", "search for forms and paths on the learned potential PET-MAD, 27 runs (95 to 223 atoms): 3 to 1,742 s each on 8 vCPUs (AMD EPYC, AMD EPYC 9755, Intel Xeon).", "r²SCAN single point, with a search for lower electronic states, in the DFT code, 18 runs (223 atoms): 54 to 67 s each on one H100.", "PBEsol stresses of the perfect crystal, for its lattice, in the DFT code (8 atoms): 54 s on 16 vCPUs (AMD EPYC).", "PBEsol single point, with a search for lower electronic states, in the DFT code, 6 runs (223 atoms): 28 to 33 s each on one H100.", "RPBE stresses of the perfect crystal, for its lattice, in the DFT code (8 atoms): 49 s on 16 vCPUs (AMD EPYC).", "RPBE single point, with a search for lower electronic states, in the DFT code, 6 runs (223 atoms): 29 to 39 s each on one H100.", "r²SCAN single point, with a search for lower electronic states, in the DFT code (224 atoms): 55 s on one H200.", "PBEsol single point, with a search for lower electronic states, in the DFT code (224 atoms): 27 s on one H200.", "RPBE single point, with a search for lower electronic states, in the DFT code (224 atoms): 39 s on one H200.", "r²SCAN relaxations of forms, paths and saddles in the DFT code, 9 runs (95 atoms): 318 to 560 s each on 8 vCPUs (AMD EPYC 9755).", "r²SCAN single point, with a search for lower electronic states, in the DFT code, 5 runs (95 to 96 atoms): 413 to 645 s each on 8 vCPUs (AMD EPYC, AMD EPYC 9755).", "PBEsol single point, with a search for lower electronic states, in the DFT code, 3 runs (95 to 96 atoms): 172 to 243 s each on 8 vCPUs (AMD EPYC, AMD EPYC 9755).", "RPBE single point, with a search for lower electronic states, in the DFT code, 3 runs (95 to 96 atoms): 156 to 296 s each on 8 vCPUs (AMD EPYC, AMD EPYC 9755)."]}